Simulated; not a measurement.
{"series": "On bare CoO(100), a reagent hands one Cl to one Co atom, while the rest of it bonds to an O atom", "what_changes": "the reagent", "about": "These values are gathered from the members' own records, and the series may have further members that aren't given here. A pair of members is compared in the methods that have both. The methods disagree on it if two put it in opposite orders, each by more than any stated margin, and it's otherwise too close to tell if one is within that margin. Signs are counted likewise. A percentage is null where the mean size is within the margin. Agreement between methods doesn't show that they're right.", "quantities": [{"quantity": "the reaction energy, in eV", "methods_and_checks": ["A model of a step in thermal atomic layer etching. Materials and reagents are varied systematically, so this pair needn't be a known or workable etch. A star marks what is bound to the surface. Each gas is the one written molecule, though some would condense or form dimers, as those of Al and Ga do strongly. Plane-wave PAW DFT on slabs in the DFT code, with no zero-point terms. A learned potential proposed the structures, r²SCAN+rVV10 converged them, and any other method is a single point on those. This sort of step hasn't been checked against measurements on surfaces. RPBE has no dispersion term, so can put a state that dispersion binds, as it does a large adsorbed molecule, far too high. The methods' agreement is therefore also counted without it. A search with twice the effort and another seed led DFT to a highest saddle or a product over 0.1 eV lower in 8 of 28 repeated cases (by up to 1.19 eV), and to another sort of outcome in 3. On bare oxides alone, it found a lower one in 4 of 7. Products in which the halogen has also taken the site of one of the surface's O weren't sought, so the series leave out the few that turned up. "], "members": [{"member": "SOCl₂", "note": "O* + SOCl₂ → O–SOCl* + Cl*. In its product 3 of the slab's own bonds to O have also parted. The gap all but closes on the way. HSE06-D3(BJ) is less sure here. Its own record lists a doubt.", "r²SCAN+rVV10": -2.16, "HSE06-D3(BJ)": -1.95, "rev-vdW-DF2": -2.28, "RPBE": -1.04}, {"member": "SO₂Cl₂", "note": "O* + SO₂Cl₂ → O–SO₂Cl* + Cl*. In its product 3 of the slab's own bonds to O have also parted. HSE06-D3(BJ) is less sure here. Its own record lists a doubt.", "r²SCAN+rVV10": -2.2, "HSE06-D3(BJ)": -2.07, "rev-vdW-DF2": -2.29, "RPBE": -1.09}], "agreement": {"margin": 0.03, "all methods but RPBE": {"on_each_member's_sign": {"agree": 2, "disagree": 0}, "on_each_pair's_order": {"agree": 0, "disagree": 0, "too_close_to_tell": 1}}, "all methods": {"on_each_member's_sign": {"agree": 2, "disagree": 0}, "on_each_pair's_order": {"agree": 0, "disagree": 0, "too_close_to_tell": 1}}, "HSE06-D3(BJ) against r²SCAN+rVV10": {"on_each_member's_sign": {"agree": 2, "disagree": 0}, "on_each_pair's_order": {"agree": 1, "disagree": 0}, "mean_difference": 0.17, "mean_absolute_difference_as_percent_of_the_mean_size": 7.8, "mean_absolute_difference_in_changes_between_members_as_percent_of_their_mean_size": 200.0}, "rev-vdW-DF2 against r²SCAN+rVV10": {"on_each_member's_sign": {"agree": 2, "disagree": 0}, "on_each_pair's_order": {"agree": 0, "disagree": 0, "too_close_to_tell": 1}, "mean_difference": -0.105, "mean_absolute_difference_as_percent_of_the_mean_size": 4.8, "mean_absolute_difference_in_changes_between_members_as_percent_of_their_mean_size": 75.0}, "RPBE against r²SCAN+rVV10": {"on_each_member's_sign": {"agree": 2, "disagree": 0}, "on_each_pair's_order": {"agree": 1, "disagree": 0}, "mean_difference": 1.12, "mean_absolute_difference_as_percent_of_the_mean_size": 51.1, "mean_absolute_difference_in_changes_between_members_as_percent_of_their_mean_size": 25.0}}}]}